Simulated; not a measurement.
{"formula": "TbBiNi2O6", "space_group": "R3", "property": "refractive index and optical absorption", "method": {"name": "r²SCAN+U by independent particles, moved to HSE06's gap, without excitons, local fields, phonons or spin–orbit coupling", "program": "our DFT code", "known_error": "We have no test on magnets or with 4f electrons held in the core, and in our tests on 54 other crystals with direct gaps over 1.2 eV, it missed the refractive index measured below the gap by 3% on average."}, "notes": ["In a magnet one shift for all transitions is crude, and those within an ion's own shell, which colour many such crystals, are missing. If p, d or f levels of Bi form a band edge, spin–orbit coupling mixes them, which can brighten a weak or forbidden transition, though not one that parity forbids, and can shrink the spread between polarisations. The 4f electrons of Tb are held in the core, so every transition from or to them is missing, and the real crystal can absorb light below these onsets.", "The onsets share the error of HSE06's gap. In our tests on 44 magnetic insulators of 3d metals, HSE06 missed the measured gap, mostly an edge of absorption, by 0.7 eV on average, and was usually too wide.", "The remaining notes are on the crystal's structure and ground state.", "Tb is calculated as trivalent, with its 4f electrons held in the core, so their moment and levels are left out. Its PAW file is pslibrary's, regenerated with an added f projector that was set by agreement with VASP.", "Tb's filled 4f level can really lie above the anions' bands, and narrow the gap greatly.", "In our tests on oxides of divalent Mn or Ni, the gap in r²SCAN with a U was mostly too narrow, by up to 1.8 eV.", "The ground state's values with spin–orbit coupling are our DFT code's without it, plus the changes that VASP finds in r²SCAN+U, since our DFT code can't add it with our PAW files that hold 4f electrons in the core.", "r²SCAN+U can choose the wrong magnetic order, or give one to a crystal that really has none."], "structure": {"cell": {"a": 5.383, "c": 14.332}, "sites": [["Tb", "3a", 0, 0, 0], ["Bi", "3a", 0, 0, 0.4881], ["Ni", "3a", 0, 0, 0.2837], ["Ni", "3a", 0, 0, 0.7868], ["O", "9b", 0.0161, 0.3154, 0.8804], ["O", "9b", 0.0242, 0.6245, 0.0513]], "relaxed_in": "r²SCAN+U (U = 2.4 eV on Ni)", "starting_structure": "a calculated one from the Alexandria database"}, "values": {"refractive_index_at_long_wavelengths": 2.23, "electronic_permittivity": 4.98, "refractive_index_at_589_nm": 2.38, "refractive_index_at_589_nm_by_polarisation": {"across c": 2.42, "along c": 2.29}, "birefringence_at_long_wavelengths": 0.1, "birefringence_at_589_nm": 0.134, "abbe_number": null, "onset_of_direct_absorption_at_1_per_μm_eV": 2.54, "onset_above_band_gap_eV": 0.36, "onset_of_direct_absorption_at_10_per_μm_eV": 3.05, "direct_absorption_at_589_nm_per_μm": 0, "efficiency_of_an_ideal_solar_cell_0.5_μm_thick_by_direct_absorption_percent": 10.6}, "ground_state": {"method": "r²SCAN+U", "program": "our DFT code", "energy_above_hull_meV_per_atom": 34, "magnetic_order_without_4f_moments": "ferrimagnetic"}, "notes_on_the_results": {"notes": ["Every transition is moved up by 0.90 eV, which makes the least direct gap 2.32 eV, as in HSE06. The band gap in HSE06 is 2.17 eV, and without phonons nothing is absorbed between the two.", "The transition across r²SCAN+U's least direct gap, at Γ, is weak: its Kane energy 2|p|²/m is 0.13 eV, as a mean over polarisations (0.19 across c and 0.00 along c). That is summed over the 2 transitions within about 0.03 eV of the lowest. The first transition at that point whose mean Kane energy is 1 eV or more lies 0.80 eV higher.", "Some polarisation reaches 1 per μm at 2.50 eV, and at 2.63 eV all of them do, a spread of 0.12 eV. By axis, it is first reached at 2.50 eV across c and 2.63 eV along c.", "Up to 9 eV, the mean ε₂, smoothed by 0.1 eV, has peaks of 3.2 at 3.8 eV, 4.2 at 5.3 eV and 4.4 at 8.3 eV.", "The mean index rises by 0.1787 from 656 to 486 nm, for an Abbe number of 7.7, which doesn't count, since the crystal absorbs at or near those wavelengths.", "Sunlight (AM1.5G) offers 11.1 mA/cm² above the band gap of 2.17 eV, of which a film 500 nm thick on a mirror, with no reflection at its front, absorbs 6.2 by direct transitions. With only the radiative loss of a perfect absorber with that gap, a film's efficiency would be 10.6%.", "The remaining notes are on the crystal's structure and ground state.", "Its opposed Ni moments are equal, as in an antiferromagnet, and it counts as ferrimagnetic only because no symmetry relates their sites."]}, "run_times": {"this_property": ["Our DFT code, HSE06 single point (10 atoms, 4×4×4 k-mesh, spin-polarised): 54 s on 16 vCPUs (Intel Xeon).", "Our DFT code, r²SCAN+U single point with independent-particle optics (10 atoms, 7×7×7 k-mesh, 92 bands, k·p interpolation between the k-points, spin-polarised): 2.7 min on 4 vCPUs (Intel Xeon).", "Our DFT code, r²SCAN+U single point with independent-particle optics (10 atoms, 7×7×7 k-mesh, 1 k-point for the optics, 29 empty bands, spin-polarised): 2.1 min on 4 vCPUs (Intel Xeon).", "Together these used 34 vCPU-minutes."]}}